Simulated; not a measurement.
{"material": "KTaO₃/Ba₀.₅Ca₀.₅Hf₀.₅Ti₀.₅O₃ on Ba₀.₅Ca₀.₅Hf₀.₅Ti₀.₅O₃(001)", "family": "junctions of perovskite oxides", "design": {"substrate": "Ba0.5Ca0.5Hf0.5Ti0.5O3", "face": "001", "first": "KTaO3", "second": "Ba0.5Ca0.5Hf0.5Ti0.5O3"}, "junction": "KTaO₃/Ba₀.₅Ca₀.₅Hf₀.₅Ti₀.₅O₃ on Ba₀.₅Ca₀.₅Hf₀.₅Ti₀.₅O₃(001)", "structure": "perovskite", "substrate": "Ba₀.₅Ca₀.₅Hf₀.₅Ti₀.₅O₃", "face": "(001)", "method": {"program": "dft", "version": "0.2.0 for most permittivities and relaxations of superlattices", "settings": "PAW at 520 eV. Each layer is relaxed in r²SCAN as a strained bulk crystal. Its band edges are those of a dielectric-dependent hybrid, which is PBE0 with its share of exact exchange set once to the inverse of the layer's electronic permittivity in r²SCAN. r²SCAN adds the shifts from a finer k-mesh and from spin–orbit coupling. The potentials at the atoms of an r²SCAN superlattice line up the two layers, whose middles are held while the interfaces relax, and the barriers are the mean of its two interfaces'."}, "check_against_measurements": {"summary": "The barrier for holes was compared with five measured junctions (Schafranek et al., 2011; Treske et al., 2015; Baniecki et al., 2017; Kim et al., 2019; Hoffmann et al., 2026), which are too few for a verdict. Two of the five are photoemission values that their authors think 0.3 and 0.4 eV too small, and two more junctions were left out since laboratories disagree. Its mean error was 0.58 eV in a value, more than the measured values' mean size of 0.34 eV, and 0.43 eV in a change between two junctions, which beats predicting no change (0.73 eV) only through one of the five. Two barriers calculated as 1.1 eV were measured as 0.16 and 0.30 eV, and one calculated as −0.54 eV as 0.15 eV. HSE06, which hadn't been chosen beforehand, did better on the same five, with 0.37 eV in a value and 0.16 eV in a change. The barrier for electrons did worse than predicting no change, with a mean error of 1.2 eV on six junctions, whose values were derived from valence offsets and gaps, or from tunnelling fits that their authors call underestimates (Kim et al., 2017 and 2019; Cho et al., 2021). Alloys and the gaps are unchecked.", "properties": {"barrier for holes": {"bar": "missed, with too few cases, an error in a change of 0.43 eV, against a bar of 0.35 and 0.73 for predicting no change, and an error in a value of 0.58 eV, against a bar of 0.17", "least_change_taken_as_resolved": "0.75 eV"}}, "failed": {"barrier for electrons": "an error in a change of 0.83 eV, against a bar of 0.13 and 0.27 for predicting no change"}}, "warnings": "An alloy is one small ordered cell, the interfaces are undoped, and the atoms don't vibrate. Whether a layer could be grown, or would relax its strain, separate or take another structure, is untested. Each bulk layer keeps a centre of inversion, so a ferroelectric is calculated unpolarised. The superlattice's free planes can polarise. In five junctions with a titanate, barring their moves in the plane changed the r²SCAN line-up by up to 0.05 eV. Relaxed in the DFT code's r²SCAN, eleven alloys' lattice constants lay from 0.1% below to 0.8% above the interpolated ones, so an alloy's strains can be out by that much. Two B cations in equal amounts are in rock-salt order, whose gap may be far from a random alloy's. The layers share an AO plane at one interface and a BO₂ plane at the other, and the barriers are the mean of the two. Those planes leave no charge even where the cations' valences differ, so any electron gas is left out.", "definitions": "The barrier for electrons is the second layer's conduction edge less the first's, and that for holes is the first's valence edge less the second's. Of the four methods, the last is the result, and the only one that the check against measurements speaks of. The substrate only sets the lattice in the plane. Strain is positive under tension, against a lattice that in an alloy is interpolated linearly between calculated ones.", "barriers_from_the_first_layer_into_the_second_eV": {"r²SCAN": {"electrons": 0.495, "holes": 0.034}, "HSE06": {"electrons": 0.65, "holes": 0.038}, "dielectric-dependent hybrid": {"electrons": 0.617, "holes": 0.038}, "that hybrid with spin–orbit coupling": {"electrons": 0.75, "holes": 0.04}}, "calculated_alignment": "between straddling and staggered, as one barrier is under 0.1 eV", "layers": [{"material": "KTaO₃", "is_an_ordered_model_of_an_alloy": false, "strains_along_the_cell_vectors_in_the_plane_percent": [0.11, 0.11], "principal_strains_in_the_plane_percent": [0.11, 0.11], "strain_along_the_growth_percent": -0.03, "mean_bonds_A": {"Ta–O": 1.996}, "mean_B_O_B_angles_degrees": {"in the plane": 180.0, "across the plane": 180.0}, "electronic_permittivity_r2scan": 4.91, "share_of_exact_exchange": 0.204, "orbitals_of_the_edges_r2scan": {"valence": {"O 2p": 1.0}, "conduction": {"Ta 5d": 1.0}}, "gap_eV": {"r²SCAN": 2.619, "HSE06": 3.571, "dielectric-dependent hybrid": 3.914, "that hybrid with spin–orbit coupling": 3.768}, "structure_before_relaxing_A": {"symbols": ["O", "O", "O", "O", "O", "O", "O", "O", "O", "O", "O", "O", "Ta", "Ta", "Ta", "Ta", "K", "K", "K", "K"], "cell": [[5.649, 0.0, 0.0], [0.0, 5.649, 0.0], [0.0, 0.0, 7.974913]], "positions": [[1.271025, 1.553475, -0.199383], [4.095525, 1.271025, 0.199383], [1.553475, 4.377975, -0.199383], [4.377975, 4.095525, 0.199383], [0.282436, 0.0, 1.993728], [2.542064, 2.8245, 1.993728], [1.271025, 1.553475, 4.18684], [4.095525, 1.271025, 3.788074], [1.553475, 4.377975, 4.18684], [4.377975, 4.095525, 3.788074], [-0.282436, 0.0, 5.981185], [3.106936, 2.8245, 5.981185], [0.0, 0.0, 0.0], [2.8245, 2.8245, 0.0], [0.0, 0.0, 3.987457], [2.8245, 2.8245, 3.987457], [2.8245, 0.0, 1.993728], [0.0, 2.8245, 1.993728], [2.8245, 0.0, 5.981185], [0.0, 2.8245, 5.981185]]}, "structure_after_relaxing_A": {"symbols": ["O", "O", "O", "O", "O", "O", "O", "O", "O", "O", "O", "O", "Ta", "Ta", "Ta", "Ta", "K", "K", "K", "K"], "cell": [[5.649, 0.0, 0.0], [0.0, 5.649, 0.0], [0.0, 0.0, 7.97728]], "positions": [[1.41225, 1.412257, 7.977248], [4.23675, 1.412243, 3.2e-05], [1.41225, 4.236757, 7.977248], [4.23675, 4.236743, 3.2e-05], [3.2e-05, -4.9e-05, 1.99432], [2.824468, 2.824451, 1.99432], [1.41225, 1.412257, 3.988672], [4.23675, 1.412243, 3.988608], [1.41225, 4.236757, 3.988672], [4.23675, 4.236743, 3.988608], [5.648968, 4.9e-05, 5.98296], [2.824532, 2.824549, 5.98296], [0.0, -0.0, 0.0], [2.8245, 2.8245, 0.0], [0.0, -0.0, 3.98864], [2.8245, 2.8245, 3.98864], [2.824524, -3.4e-05, 1.99432], [-2.4e-05, 2.824466, 1.99432], [2.824476, 3.4e-05, 5.98296], [2.4e-05, 2.824534, 5.98296]]}}, {"material": "Ba₀.₅Ca₀.₅Hf₀.₅Ti₀.₅O₃", "is_an_ordered_model_of_an_alloy": true, "strains_along_the_cell_vectors_in_the_plane_percent": [0.0, 0.0], "principal_strains_in_the_plane_percent": [0.0, 0.0], "strain_along_the_growth_percent": 0.64, "mean_bonds_A": {"Hf–O": 2.077, "Ti–O": 1.974}, "mean_B_O_B_angles_degrees": {"in the plane": 164.3, "across the plane": 161.4}, "electronic_permittivity_r2scan": 4.92, "share_of_exact_exchange": 0.203, "orbitals_of_the_edges_r2scan": {"valence": {"O 2p": 0.995}, "conduction": {"O 2p": 0.04, "Hf 5d": 0.243, "Ti 3d": 0.715}}, "gap_eV": {"r²SCAN": 3.147, "HSE06": 4.26, "dielectric-dependent hybrid": 4.57, "that hybrid with spin–orbit coupling": 4.558}, "structure_before_relaxing_A": {"symbols": ["O", "O", "O", "O", "O", "O", "O", "O", "O", "O", "O", "O", "Hf", "Ti", "Ti", "Hf", "Ba", "Ca", "Ba", "Ca"], "cell": [[5.649, 0.0, 0.0], [0.0, 5.649, 0.0], [0.0, 0.0, 7.99]], "positions": [[1.271025, 1.553475, -0.199722], [4.095525, 1.271025, 0.199722], [1.553475, 4.377975, -0.199722], [4.377975, 4.095525, 0.199722], [0.282489, 0.0, 1.9975], [2.542011, 2.8245, 1.9975], [1.271025, 1.553475, 4.194722], [4.095525, 1.271025, 3.795278], [1.553475, 4.377975, 4.194722], [4.377975, 4.095525, 3.795278], [-0.282489, 0.0, 5.9925], [3.106989, 2.8245, 5.9925], [0.0, 0.0, 0.0], [2.8245, 2.8245, 0.0], [0.0, 0.0, 3.995], [2.8245, 2.8245, 3.995], [2.8245, 0.0, 1.9975], [0.0, 2.8245, 1.9975], [2.8245, 0.0, 5.9925], [0.0, 2.8245, 5.9925]]}, "structure_after_relaxing_A": {"symbols": ["O", "O", "O", "O", "O", "O", "O", "O", "O", "O", "O", "O", "Hf", "Ti", "Ti", "Hf", "Ba", "Ca", "Ba", "Ca"], "cell": [[5.649, 0.0, 0.0], [-0.0, 5.649, 0.0], [0.004883, 0.006201, 8.041428]], "positions": [[1.278077, 1.627916, 7.736673], [4.084826, 1.342104, 0.006493], [1.569057, 4.313098, 8.034936], [4.375806, 4.027285, 0.304756], [0.152633, 0.294378, 2.059818], [2.532171, 2.674991, 1.960999], [1.203696, 1.55596, 4.325534], [4.167505, 1.261856, 4.025361], [1.486378, 4.393345, 4.016068], [4.450187, 4.099242, 3.715895], [5.50125, -0.288177, 5.98161], [3.121712, 2.98021, 6.080429], [-0.0, -0.0, -0.0], [2.8245, 2.8245, -0.0], [0.002442, 0.003101, 4.020714], [2.826942, 2.827601, 4.020714], [2.866128, -0.039174, 2.010132], [0.072476, 2.753944, 2.010529], [2.787755, 0.045375, 6.031296], [-0.067593, 2.901257, 6.030899]]}}], "superlattice": {"thicknesses_A": {"Ba₀.₅Ca₀.₅Hf₀.₅Ti₀.₅O₃": 22.1, "KTaO₃": 25.9}, "atoms_held": [1, 3, 6, 8, 11, 14, 17, 20, 23, 26, 29, 31, 34, 36, 39, 42, 45, 48, 51, 53, 56, 59, 63, 66, 70, 73, 76, 79, 82, 85, 89, 92, 95, 98, 102, 105, 108, 111, 115, 118], "structure_before_relaxing_A": {"symbols": ["O", "O", "O", "O", "O", "O", "O", "O", "O", "O", "O", "O", "O", "O", "O", "O", "O", "O", "O", "O", "O", "O", "O", "O", "O", "O", "O", "O", "O", "O", "O", "O", "O", "Hf", "Hf", "Hf", "Ti", "Ti", "Ti", "Ti", "Ti", "Hf", "Hf", "Hf", "Ba", "Ba", "Ba", "Ca", "Ca", "Ca", "Ba", "Ba", "Ca", "Ca", "Ca", "O", "O", "O", "O", "O", "O", "O", "O", "O", "O", "O", "O", "O", "O", "O", "O", "O", "O", "O", "O", "O", "O", "O", "O", "O", "O", "O", "O", "O", "O", "O", "O", "O", "O", "O", "O", "O", "O", "O", "Ta", "Ta", "Ta", "Ta", "Ta", "Ta", "Ta", "Ta", "Ta", "Ta", "Ta", "Ta", "Ta", "K", "K", "K", "K", "K", "K", "K", "K", "K", "K", "K", "K", "K"], "cell": [[5.649, 0.0, 0.0], [-0.0, 5.649, 0.0], [0.013428, 0.017053, 48.040087]], "positions": [[1.286622, 1.638768, 47.735332], [1.278077, 1.627916, 7.736673], [1.28296, 1.634117, 15.778101], [4.089709, 1.348305, 8.047921], [4.094592, 1.354506, 16.089349], [1.577602, 4.32395, 48.033595], [1.569057, 4.313098, 8.034936], [1.57394, 4.319299, 16.076364], [4.380689, 4.033486, 8.346184], [4.385572, 4.039687, 16.387612], [0.152633, 0.294378, 2.059818], [0.157516, 0.300579, 10.101246], [0.162399, 0.30678, 18.142674], [2.532171, 2.674991, 1.960999], [2.537054, 2.681192, 10.002427], [2.541937, 2.687393, 18.043855], [1.203696, 1.55596, 4.325534], [1.208579, 1.562161, 12.366962], [1.213462, 1.568362, 20.40839], [4.167505, 1.261856, 4.025361], [4.172388, 1.268057, 12.066789], [4.177271, 1.274258, 20.108217], [1.486378, 4.393345, 4.016068], [1.491261, 4.399546, 12.057496], [1.496144, 4.405747, 20.098924], [4.450187, 4.099242, 3.715895], [4.45507, 4.105443, 11.757323], [4.459953, 4.111644, 19.798751], [5.50125, 5.360823, 5.98161], [5.506133, 5.367024, 14.023038], [3.121712, 2.98021, 6.080429], [3.126595, 2.986411, 14.121857], [3.131478, 2.992612, 22.163285], [-0.0, -0.0, -0.0], [0.004883, 0.006201, 8.041428], [0.009766, 0.012402, 16.082856], [2.829383, 2.830701, 8.041428], [2.834266, 2.836902, 16.082856], [0.002442, 0.003101, 4.020714], [0.007325, 0.009302, 12.062142], [0.012208, 0.015503, 20.10357], [2.826942, 2.827601, 4.020714], [2.831825, 2.833802, 12.062142], [2.836708, 2.840003, 20.10357], [2.866128, 5.609826, 2.010132], [2.871011, 5.616027, 10.05156], [2.875894, 5.622228, 18.092988], [0.072476, 2.753944, 2.010529], [0.077359, 2.760145, 10.051957], [0.082242, 2.766346, 18.093385], [2.787755, 0.045375, 6.031296], [2.792638, 0.051576, 14.072724], [5.581407, 2.901257, 6.030899], [5.58629, 2.907458, 14.072327], [5.591173, 2.913659, 22.113755], [1.425678, 1.42931, 24.108215], [1.425678, 1.42931, 32.085495], [1.425678, 1.42931, 40.062775], [4.250178, 1.429296, 24.108279], [4.250178, 1.429296, 32.085559], [4.250178, 1.429296, 40.062839], [4.23675, 1.412243, 3.2e-05], [1.425678, 4.25381, 24.108215], [1.425678, 4.25381, 32.085495], [1.425678, 4.25381, 40.062775], [4.250178, 4.253796, 24.108279], [4.250178, 4.253796, 32.085559], [4.250178, 4.253796, 40.062839], [4.23675, 4.236743, 3.2e-05], [0.01346, 0.017004, 26.102567], [0.01346, 0.017004, 34.079847], [0.01346, 0.017004, 42.057127], [2.837896, 2.841504, 26.102567], [2.837896, 2.841504, 34.079847], [2.837896, 2.841504, 42.057127], [1.425678, 1.42931, 28.096919], [1.425678, 1.42931, 36.074199], [1.425678, 1.42931, 44.051479], [4.250178, 1.429296, 28.096855], [4.250178, 1.429296, 36.074135], [4.250178, 1.429296, 44.051415], [1.425678, 4.25381, 28.096919], [1.425678, 4.25381, 36.074199], [1.425678, 4.25381, 44.051479], [4.250178, 4.253796, 28.096855], [4.250178, 4.253796, 36.074135], [4.250178, 4.253796, 44.051415], [0.013396, 0.017102, 22.113927], [0.013396, 0.017102, 30.091207], [0.013396, 0.017102, 38.068487], [0.013396, 0.017102, 46.045767], [2.83796, 2.841602, 30.091207], [2.83796, 2.841602, 38.068487], [2.83796, 2.841602, 46.045767], [0.013428, 0.017053, 24.108247], [0.013428, 0.017053, 32.085527], [0.013428, 0.017053, 40.062807], [2.837928, 2.841553, 24.108247], [2.837928, 2.841553, 32.085527], [2.837928, 2.841553, 40.062807], [2.8245, 2.8245, 0.0], [0.013428, 0.017053, 28.096887], [0.013428, 0.017053, 36.074167], [0.013428, 0.017053, 44.051447], [2.837928, 2.841553, 28.096887], [2.837928, 2.841553, 36.074167], [2.837928, 2.841553, 44.051447], [2.837952, 0.017019, 26.102567], [2.837952, 0.017019, 34.079847], [2.837952, 0.017019, 42.057127], [0.013404, 2.841519, 26.102567], [0.013404, 2.841519, 34.079847], [0.013404, 2.841519, 42.057127], [2.837904, 0.017087, 22.113927], [2.837904, 0.017087, 30.091207], [2.837904, 0.017087, 38.068487], [2.837904, 0.017087, 46.045767], [0.013452, 2.841587, 30.091207], [0.013452, 2.841587, 38.068487], [0.013452, 2.841587, 46.045767]]}, "structure_after_relaxing_A": {"symbols": ["O", "O", "O", "O", "O", "O", "O", "O", "O", "O", "O", "O", "O", "O", "O", "O", "O", "O", "O", "O", "O", "O", "O", "O", "O", "O", "O", "O", "O", "O", "O", "O", "O", "Hf", "Hf", "Hf", "Ti", "Ti", "Ti", "Ti", "Ti", "Hf", "Hf", "Hf", "Ba", "Ba", "Ba", "Ca", "Ca", "Ca", "Ba", "Ba", "Ca", "Ca", "Ca", "O", "O", "O", "O", "O", "O", "O", "O", "O", "O", "O", "O", "O", "O", "O", "O", "O", "O", "O", "O", "O", "O", "O", "O", "O", "O", "O", "O", "O", "O", "O", "O", "O", "O", "O", "O", "O", "O", "O", "Ta", "Ta", "Ta", "Ta", "Ta", "Ta", "Ta", "Ta", "Ta", "Ta", "Ta", "Ta", "Ta", "K", "K", "K", "K", "K", "K", "K", "K", "K", "K", "K", "K", "K"], "cell": [[5.649, 0.0, 0.0], [0.0, 5.649, 0.0], [0.013428, 0.017053, 48.040087]], "positions": [[1.598396, 1.309766, 47.968109], [1.278077, 1.627916, 7.736673], [1.275542, 1.640512, 15.784654], [4.089709, 1.348305, 8.047921], [4.085111, 1.349723, 16.104332], [1.306171, 4.069391, 48.191947], [1.569057, 4.313098, 8.034936], [1.579949, 4.330481, 16.081292], [4.380689, 4.033486, 8.346184], [4.387108, 4.038681, 16.396894], [0.121381, 0.22226, 2.097615], [0.157516, 0.300579, 10.101246], [0.151124, 0.288892, 18.155214], [2.606269, 2.712364, 2.008037], [2.537054, 2.681192, 10.002427], [2.539867, 2.70206, 18.049115], [1.200319, 1.565658, 4.300734], [1.208579, 1.562161, 12.366962], [1.181023, 1.586914, 20.363327], [4.168042, 1.250273, 4.047887], [4.172388, 1.268057, 12.066789], [4.187079, 1.309553, 20.106887], [1.50704, 4.396047, 4.050871], [1.491261, 4.399546, 12.057496], [1.432734, 4.379488, 20.130313], [4.476875, 4.071116, 3.765068], [4.45507, 4.105443, 11.757323], [4.444759, 4.112727, 19.878184], [5.503563, 5.361424, 5.99548], [5.506133, 5.367024, 14.023038], [3.126188, 2.978254, 6.100707], [3.126595, 2.986411, 14.121857], [3.075027, 2.940627, 22.161552], [0.003785, -0.008299, -0.00311], [0.004883, 0.006201, 8.041428], [0.004221, 0.00982, 16.085571], [2.829383, 2.830701, 8.041428], [2.826456, 2.836218, 16.087353], [-0.005625, -0.022107, 4.027031], [0.007325, 0.009302, 12.062142], [0.016597, 0.070254, 20.106576], [2.83457, 2.825828, 4.057641], [2.831825, 2.833802, 12.062142], [2.807262, 2.844285, 20.107383], [2.837238, 5.628706, 2.042988], [2.871011, 5.616027, 10.05156], [2.872103, 5.618055, 18.13225], [0.079415, 2.702109, 2.101796], [0.077359, 2.760145, 10.051957], [0.063103, 2.776166, 18.115281], [2.786759, 0.04666, 6.045325], [2.792638, 0.051576, 14.072724], [5.582188, 2.90451, 6.047039], [5.58629, 2.907458, 14.072327], [5.538306, 3.007383, 21.881706], [1.416218, 1.446614, 23.958209], [1.425678, 1.42931, 32.085495], [1.426369, 1.429733, 40.049944], [4.281352, 1.436187, 24.072215], [4.250178, 1.429296, 32.085559], [4.247346, 1.430265, 40.054382], [4.350947, 1.594324, 0.181958], [1.421036, 4.224516, 24.047038], [1.425678, 4.25381, 32.085495], [1.425704, 4.251503, 40.053708], [4.271341, 4.240529, 24.188382], [4.250178, 4.253796, 32.085559], [4.247553, 4.251396, 40.057602], [4.104717, 4.290849, 0.159004], [0.061178, 0.037672, 26.08972], [0.01346, 0.017004, 34.079847], [0.017042, 0.023324, 42.033547], [2.817086, 2.804264, 26.090346], [2.837896, 2.841504, 34.079847], [2.826946, 2.835603, 42.044317], [1.430279, 1.428605, 28.108467], [1.425678, 1.42931, 36.074199], [1.424018, 1.434099, 44.047502], [4.252768, 1.426934, 28.085571], [4.250178, 1.429296, 36.074135], [4.239885, 1.430862, 44.026485], [1.431227, 4.250082, 28.089135], [1.425678, 4.25381, 36.074199], [1.42752, 4.252477, 44.032485], [4.251427, 4.251993, 28.067485], [4.250178, 4.253796, 36.074135], [4.246344, 4.246552, 44.002869], [-0.097621, -0.179482, 22.125448], [0.011688, 0.011181, 30.086854], [0.013396, 0.017102, 38.068487], [-0.032328, -0.004242, 45.98395], [2.846051, 2.843755, 30.087296], [2.83796, 2.841602, 38.068487], [2.865556, 2.875842, 46.041647], [-0.04169, 0.030753, 24.058842], [0.013428, 0.017053, 32.085527], [0.012381, 0.017681, 40.059992], [2.800078, 2.865271, 24.100654], [2.837928, 2.841553, 32.085527], [2.835915, 2.84134, 40.044397], [2.812245, 2.802761, -0.037626], [0.022294, 0.014456, 28.076547], [0.013428, 0.017053, 36.074167], [0.011824, 0.006739, 44.042547], [2.842282, 2.835082, 28.09668], [2.837928, 2.841553, 36.074167], [2.840479, 2.834717, 44.008531], [2.831633, 0.017762, 26.095609], [2.837952, 0.017019, 34.079847], [2.835703, 0.015445, 42.035865], [0.007106, 2.841038, 26.098358], [0.013404, 2.841519, 34.079847], [0.012327, 2.838547, 42.037446], [2.800099, 0.044967, 22.085747], [2.842074, 0.014316, 30.086999], [2.837904, 0.017087, 38.068487], [2.840435, 0.002466, 45.985283], [0.015829, 2.840506, 30.086787], [0.013452, 2.841587, 38.068487], [0.014662, 2.830504, 46.022647]]}}, "run_times": ["r²SCAN relaxation of a strained layer in the DFT code, 4 runs (20 atoms): 50 to 117 s each on 16 vCPUs (AMD EPYC, Intel Xeon).", "r²SCAN bands and permittivity of a strained layer in the DFT code, 2 runs (20 atoms): 79 to 108 s each on 16 vCPUs (AMD EPYC, Intel Xeon).", "r²SCAN, HSE06, dielectric-dependent hybrid and spin–orbit levels of a strained layer in the DFT code, 2 runs (20 atoms): 150 to 215 s each on 16 vCPUs (AMD EPYC, Intel Xeon).", "r²SCAN relaxation of the superlattice (120 atoms): 348 s on 16 vCPUs (Intel Xeon)."]}